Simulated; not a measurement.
{"step": "SiH4* + Br* → SiH3* + HBr*", "face": "Mo(110)", "about": "Part of a network of reactions for the thermal atomic layer deposition of Mo on itself. The slab was cut from the crystal at rev-vdW-DF2's lattice (a = 3.149 Å), and is 6.7 Å thick, with its lowest 50% of atoms held. In rev-vdW-DF2's tests of this slab with Cl, CO and an adatom, a finer k-mesh than the energies' moved an energy of adsorption by up to 0.03 eV (1.5%), a wider cell (where the site was the same) by 0.02 eV (0.8%), and more held layers by 0.02 eV (0.9%), where the percentages are of those energies' mean size. ", "method": "Plane-wave PAW DFT in our DFT code. rev-vdW-DF2 made the structures and vibrations, from starts that learned potentials proposed, and r²SCAN+rVV10, optB88-vdW and RPBE are single points on those structures. optB88-vdW is close kin to rev-vdW-DF2, so their agreement shows little, and RPBE has no dispersion, so it binds large fragments too weakly. A star marks what is adsorbed. Each fragment is alone in its cell on a clean face, where a film that grows is crowded and rough. Energies are electronic, with no zero-point energy unless they say so. The slab is Mo64, with its lowest 32 atoms held, in a cell of 1.12 nm² by 22.5 Å, with a dipole correction. Its k-mesh is 2×2 shifted for structures and 3×3 for energies, which are extrapolated from a Gaussian smearing of 0.2 eV. Each energy had a search for lower electronic states. rev-vdW-DF2's also tested for a magnet, and the other methods have spin only where it found one. Reactants and products are each at their lowest found, and apart, from runs that aren't among those timed here. For a metal complex that any cycle doses, a whole silane, H2, O2, O3 and N2O, that is only among the forms in which it lands from the gas.", "search": "The learned potential PET-MAD began 36 scans and 80 guesses with the bonds half made, and refined the lowest.", "known_errors": ["Against 9 binding energies of H, O and small molecules on Ru, Rh and Ir, derived from measurements, the mean absolute error was 0.33 eV (29% of the mean size) in rev-vdW-DF2, 0.49 (43%) in r²SCAN+rVV10, 0.33 (29%) in optB88-vdW and 0.29 (25%) in RPBE. In rev-vdW-DF2, all of them were too strong. RPBE's error is mostly that of NH₃ and two alkanes, which it binds too weakly or not at all. In rev-vdW-DF2, 7 differences between them of over 0.2 eV (0.61 on average) were 25% off, and 100% had the right sign. So rev-vdW-DF2 missed our pass mark (0.2 eV and 25%, with differences under 50% off and 85% right in sign). Trends between faces are barely tested. No measured case had a halogen, a precursor or a large ligand, or was on Mo or a compound.", "A random 162 steps were searched again on PET-MAD alone, about three times as hard and from another seed. In rev-vdW-DF2 its top was over 0.1 eV lower (about 14% of a typical barrier) in 24, and that much higher in 11. Only 10 of the lower ones were converged saddles that lead to the products, and those were at most 0.5 eV lower.", "As a test of the program alone, VASP made r²SCAN+rVV10 single points on the same structures for 1099 steps of smaller fragments without spin. Its barriers differed from our DFT code's by a mean 0.004 eV (0.6% of their mean size), and by at most 0.03."], "outcome": "Its barrier is unknown, which doesn't show that the step is slow. The search with the potential found no path from these reactants to these products.", "reaction_energy_eV": {"rev-vdW-DF2": 2.19, "r²SCAN+rVV10": 2.39, "optB88-vdW": 2.2, "RPBE": 2.12, "range": "0.27 eV, 12% of their mean size (0.20 eV without RPBE)", "signs": "agree"}, "run_times": ["a search for a fragment's poses with the learned potential PET-MAD (69 atoms): 153 s on 16 vCPUs (AMD EPYC).", "a search for a step's saddles with the learned potential PET-MAD (70 atoms): 415 s on 16 vCPUs (AMD EPYC)."]}